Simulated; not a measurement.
{"formula": "Zn2CrSbO6", "space_group": "P2_1/m", "property": "Mössbauer parameters", "of": {"nucleus": "121Sb"}, "method": {"name": "r²SCAN", "program": "dft", "known_error": "In our tests its isomer shifts missed 16 measured ones by 0.5 mm/s on average, and its quadrupole couplings missed 83 measured ones of various elements, three of them Sb's, by 10% in the median."}, "notes": ["The parameters are for atoms at rest. Velocities are for the γ ray of 37.13 keV. They are calculated without the U, on the structure and in the magnetic order that r²SCAN+U gave. The coupling is eQVzz, for the ground level's tabulated quadrupole moment Q of −543 mb (Stone, IAEA, INDC(NDS)-0833, 2021).", "The hyperfine field rests on the calculated magnetic order, leaves out its orbital and dipolar parts, and isn't given as a value. At Sb in Pd₂MnSb it was 15% too large (Phys. Rev. C 13, OSTI 7362589).", "The isomer shift is against InSb, from the density at the nucleus by a straight line that is fitted to the measured shifts of 16 sites. In our tests that line put InSb itself at +0.47 mm/s, and not at zero. How well it ranks similar crystals hasn't been tested.", "Spin–orbit coupling is left out, which can move the gradients at and beside Sb. In our tests it moved some heavy elements' by next to nothing, and Bi's in Bi₂Se₃ by over half.", "The gradients are those of the magnetic state, whose order, uneven filling of the orbitals or slight distortion can give a site a gradient or an asymmetry that the structure's symmetry forbids.", "The remaining notes are on the crystal's structure and ground state.", "In our tests on oxides, the gap in r²SCAN with a U missed measured ones by 0.5 eV on average, and was about as often too wide as too narrow.", "r²SCAN+U can choose the wrong magnetic order, or give one to a crystal that really has none."], "caution": "The crystal's structure or ground state is in some doubt; see the notes after the results.", "structure": {"cell": {"a": 5.16, "b": 7.596, "c": 5.227, "beta": 90.01}, "sites": [["Zn", "2e", 0.0116, 0.25, 0.4462], ["Zn", "2e", 0.518, 0.25, 0.9798], ["Cr", "2a", 0, 0, 0], ["Sb", "2d", 0.5, 0, 0.5], ["O", "2e", 0.6293, 0.25, 0.5761], ["O", "2e", 0.8866, 0.25, 0.0773], ["O", "4f", 0.1792, 0.0665, 0.6765], ["O", "4f", 0.3284, 0.0666, 0.1811]], "relaxed_in": "r²SCAN+U (U = 1 eV on Cr)", "starting_structure": "a calculated one from the Alexandria database"}, "values": {"sites": {"Sb": {"isomer_shift_mm_per_s": 7.87, "quadrupole_coupling_mm_per_s": -7.13, "Vzz_1e21_V_per_m2": 16.3, "asymmetry": 0.11, "Vzz_axis": "towards a neighbouring O", "contact_hyperfine_field_T": null}}}, "ground_state": {"method": "r²SCAN+U", "program": "dft", "energy_above_hull_meV_per_atom": 93, "magnetic_order": "ferromagnetic", "kind_of_order_is_decided_in_this_method": false}, "notes_on_the_results": {"notes": ["At Sb the calculation gives a contact hyperfine field of +22.6 T, counted as positive along the crystal's net spin moment.", "By Löwdin's projections, Sb's valence shell holds 1.00 s and 1.83 p electrons, of which the p orbital along the axis of Vzz holds 0.61 electrons, and the two across it 0.61 each on average. These counts move charge from anions to cations, so they compare only between sites with like neighbours, and to about 0.03 electron. In our tests an imbalance of under 0.2 electron followed the gradient poorly. In a few test crystals an s electron was worth about −19 mm/s of shift, and a p electron +1.", "The remaining notes are on the crystal's structure and ground state.", "The magnetic order is undecided, since the lowest states are too close to rank with confidence.", "The gap depends on the order: in r²SCAN+U and on the same k-points, another state, with opposed spins and no net moment, has a gap that is 0.08 eV wider."]}, "run_times": {"this_property": ["r²SCAN single point (20 atoms, 54 k-points, spin-polarised): 50 s on 4 vCPUs (Intel Xeon).", "r²SCAN single point (20 atoms, 200 k-points, spin-polarised): 29 s on 16 vCPUs (AMD EPYC).", "r²SCAN single point with electric field gradients (20 atoms, 200 k-points, spin-polarised): 26 s on 16 vCPUs (AMD EPYC).", "r²SCAN single point (20 atoms, 200 k-points, spin-polarised): 26 s on 16 vCPUs (AMD EPYC).", "Together these used 25 vCPU-minutes."]}}